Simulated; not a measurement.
{"fragment": "CoH(PF3)4", "formula": "CoP4HF12", "covered_by": "Si*, 9 in the cell, or 6.1 a nm²", "face": "CoSi₂(111)", "about": "Part of a network of reactions for the thermal atomic layer deposition of CoSi2 on itself. The slab was cut from the crystal at rev-vdW-DF2's lattice (a = 5.349 Å), and is 10.7 Å thick, with its lowest 50% of atoms held and Si outermost. In rev-vdW-DF2 it had the lowest surface energy of 18 endings of 9 low-index faces that aren't polar, each in its smallest cell, at chemical potentials midway between those of the film's equilibria with its two neighbouring solids. In rev-vdW-DF2's tests of this slab with Cl, CO and an adatom, a finer k-mesh than the energies' moved an energy of adsorption by up to 0.02 eV (1.6%), a wider cell (where the site was the same) by 0.01 eV (1.2%), and more held layers by 0.09 eV (7.5%), where the percentages are of those energies' mean size.", "method": "Plane-wave PAW DFT in our DFT code. rev-vdW-DF2 made the structures and vibrations, from starts that learned potentials proposed, and r²SCAN+rVV10, optB88-vdW and RPBE are single points on those structures. optB88-vdW is close kin to rev-vdW-DF2, so their agreement shows little. RPBE has no dispersion, so it binds large fragments too weakly, to the slab and to each other. A star marks what is adsorbed. Energies are electronic, with no zero-point energy unless they say so. PET-MAD ran with D3 dispersion. The slab is Co48Si96, with its lowest 72 atoms held, in a cell of 1.49 nm² by 32.5 Å, with a dipole correction. Its k-mesh is 2×2 shifted for structures and 3×3 shifted for energies, which are extrapolated from a Gaussian smearing of 0.2 eV. Each energy had a search for lower electronic states. rev-vdW-DF2's also tested for a magnet, and the other methods have spin only where it found one. In a bond or a structure the slab's atoms are marked (s) and the layer's (l), and z is from the slab's highest atom under the layer alone. Atoms count as bonded within 1.22 times the sum of their covalent radii plus 0.1 Å, and hollows of different stacking aren't told apart. Wavenumbers are with the slab held still, so by the reduced mass the stretch of a bond to one of its atoms is too low, by up to about half where that atom is much the lighter. The layer is held still too, so the stretch of a heavy atom's bond to one of its light atoms can be several times too low. The layer serves as the surface. Its atoms stay near their places in the lowest arrangement found in which all touch the slab, and none of the slab's moves by over about 1.8 Å. Each energy is taken against that layer alone. Whatever the equation names is added to the whole layer. Whether such a layer would form, or last at a process's temperature, isn't tested here.", "the_layer_alone_in_rev-vdW-DF2": {"copies_by_their_bonds": {"Si to 1 Co and 3 Si": 4, "Si to 1 Co and 2 Si": 2, "Si to 1 Si": 2, "Si to 1 Co and 1 Si": 1}, "contacts_of_bonding_length_between_copies": {"Si–Si": 10}}, "known_errors": ["Against 9 binding energies of H, O and small molecules on Ru, Rh and Ir, derived from measurements, the mean absolute error was 0.33 eV (29% of the mean size) in rev-vdW-DF2, 0.49 (43%) in r²SCAN+rVV10, 0.33 (29%) in optB88-vdW and 0.29 (25%) in RPBE. In rev-vdW-DF2, all of them were too strong. RPBE's error is mostly that of NH₃ and two alkanes, which it binds too weakly or not at all. In rev-vdW-DF2, 7 differences between them of over 0.2 eV (0.61 on average) were 25% off, and 100% had the right sign. So rev-vdW-DF2 missed our pass mark (0.2 eV and 25%, with differences under 50% off and 85% right in sign). Trends between faces are barely tested. No measured case had a halogen, a precursor or a large ligand, or was on Mo or a compound.", "In all 26 whole reactions that were checked against tabulated enthalpies (of metal halides, carbonyls and RuO₄), all four methods put the way from the gaseous precursor to the film too far uphill, by a mean 1.6 to 1.9 eV a molecule (47% to 57% of the mean size). Their spread doesn't show this error, and how it's shared among the steps is unknown.", "That check is of clean faces. Among spectators only two values were checked, water's binding among O on Ru and CO's barrier to burning among O on Rh (with 0.44 of a layer, against the measured 0.5), and the mean absolute error was 0.18 eV (20% of the mean size) in rev-vdW-DF2, 0.33 (37%) in r²SCAN+rVV10, 0.18 (21%) in optB88-vdW and 0.27 (30%) in RPBE. These are too few for a pass.", "A lower arrangement may exist. A fragment that is no step's reactant has seldom had such a start.", "Of 161 random states and tops on covered faces, a search twice as long from another seed found one lower by over 0.1 eV for 29 (18%), by 1.12 eV at most, and only a higher one for 25. It found one for 1 of the 2 that had none.", "In 14 random cases with no spin in the narrower cells, VASP's r²SCAN+rVV10 gave the saddles' heights over their two ends within 0.008 eV of this program's on average (1.0% of their mean size), and 0.04 eV at worst."], "search": "The learned potential PET-MAD relaxed 112 starts, and then 96 changes to the lowest. The starts brought the free molecule down onto the layer, so a lower form may lie behind a barrier. Another learned potential relaxed the lowest again, with more starts. DFT relaxed 4 of the proposed structures.", "reaction": "CoH(PF3)4(g) → CoH(PF3)4*", "its_energy_eV": {"covered": {"rev-vdW-DF2": -0.67, "r²SCAN+rVV10": -0.75, "optB88-vdW": -0.92, "RPBE": 0.34, "range": "1.26 eV, 188% of their mean size (0.25 eV without RPBE)", "signs": "differ, but only by RPBE's"}, "clean": {"rev-vdW-DF2": -0.55, "r²SCAN+rVV10": -0.61, "optB88-vdW": -0.75, "RPBE": 0.27}}, "rise_from_the_clean_face_eV": {"rev-vdW-DF2": -0.12, "r²SCAN+rVV10": -0.14, "optB88-vdW": -0.17, "RPBE": 0.07, "range": "0.24 eV, 192% of their mean size (0.05 eV without RPBE)", "signs": "differ, but only by RPBE's"}, "in_rev-vdW-DF2": {"bonded": "no bond to the slab", "bonded_on_the_clean_face": "no bond to the slab", "bonds_to_the_slab_Å": "none, and the nearest contact is 3.25 Å", "own_bonds_Å": {"Co1–P3": 2.06, "F2–P3": 1.58, "P3–F4": 1.58, "P3–F5": 1.58, "Co1–P7": 2.06, "F6–P7": 1.58, "P7–F8": 1.58, "P7–F9": 1.58, "Co1–P11": 2.07, "F10–P11": 1.57, "P11–F12": 1.57, "P11–F13": 1.57, "Co1–P15": 2.06, "F14–P15": 1.58, "P15–F16": 1.58, "P15–F17": 1.58, "Co1–H18": 1.5}, "bader_charge_e": -0.15, "bader_charges_e": {"Co1": 0.01, "F2": -0.82, "P3": 2.39, "F4": -0.79, "F5": -0.8, "F6": -0.81, "P7": 2.38, "F8": -0.81, "F9": -0.79, "F10": -0.79, "P11": 2.41, "F12": -0.79, "F13": -0.79, "F14": -0.81, "P15": 2.39, "F16": -0.79, "F17": -0.8}, "work_function_eV": {"the_layer_alone": 4.87, "with_it": 4.8}, "wavenumbers_cm-1": "4 12 19 23 25 26 32 35 36 39 48 53 71 73 76 176 182 183 206 210 215 216 223 226 324 332 333 343 346 349 357 359 387 389 400 486 489 504 509 618 656 791 797 811 812 817 817 829 830 850 857 862 900 1933", "structure_Å": "Co1 0.00 0.00 4.36; F2 2.68 1.19 3.21; P3 1.32 1.53 3.94; F4 1.93 2.42 5.10; F5 0.86 2.70 2.99; F6 -2.34 1.70 3.16; P7 -1.99 0.51 4.14; F8 -3.01 -0.54 3.55; F9 -2.85 0.98 5.38; F10 -0.21 1.30 7.22; P11 0.13 -0.01 6.43; F12 -0.76 -1.01 7.25; F13 1.52 -0.33 7.10; F14 1.88 -2.24 3.18; P15 0.56 -1.95 3.99; F16 0.84 -2.95 5.19; F17 -0.40 -2.88 3.16; H18 -0.07 -0.02 2.86"}, "run_times": ["a search for a fragment's layers with the learned potential PET-MAD (179 atoms): 16,302 s on 16 vCPUs (Intel Xeon).", "anneals by molecular dynamics, and relaxations with a learned potential, and not DFT (153 atoms): 52 s on one shared H100.", "relaxations with a learned potential, and not DFT, 2 runs (153 to 171 atoms): 1 to 27 s each on one shared H100.", "rev-vdW-DF2 relaxation of a slab in our DFT code, 8 runs (153 to 171 atoms): 105 to 895 s each on 16 vCPUs (AMD EPYC).", "rev-vdW-DF2 single point on a slab in our DFT code, with a search for lower electronic states, 3 runs (153 atoms): 67 to 2,882 s each on 16 vCPUs (AMD EPYC, Intel Xeon).", "a search for a fragment's poses with the learned potential PET-MAD (171 atoms): 4,528 s on 16 vCPUs (Intel Xeon).", "r²SCAN+rVV10 single point on a slab in our DFT code, with a search for lower electronic states, 2 runs (153 to 171 atoms): 351 to 672 s each on 16 vCPUs (AMD EPYC, Intel Xeon).", "optB88-vdW single point on a slab in our DFT code, with a search for lower electronic states, 2 runs (153 to 171 atoms): 100 to 160 s each on 16 vCPUs (AMD EPYC).", "RPBE single point on a slab in our DFT code, with a search for lower electronic states, 2 runs (153 to 171 atoms): 69 to 95 s each on 16 vCPUs (AMD EPYC).", "a run of our DFT code that needed more memory (171 atoms): 1,161 s on 16 vCPUs (Intel Xeon).", "rev-vdW-DF2 single point on a slab in our DFT code, with a search for lower electronic states (171 atoms): 385 s on 32 vCPUs (AMD EPYC).", "rev-vdW-DF2 force constants of an adsorbate by finite differences in our DFT code, 3 runs (171 atoms): 1,136 to 1,250 s each on 16 vCPUs (AMD EPYC)."]}